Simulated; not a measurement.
{"material": "PtSSe on HfS₂", "family": "stacked monolayers of transition-metal dichalcogenides", "design": {"first": "HfS2", "second": "PtSSe"}, "what": "The band offsets of one monolayer on another. The barrier for an electron is the second sheet's conduction edge less the first's, and for a hole the first's valence edge less the second's. Where a sheet's two faces are of different elements, the one named last faces the other sheet. A polar sheet's free structure may be given either way up. No sheet's stability was tested. Structures are Cartesian, in Å.", "method": "Each free sheet is relaxed in r²SCAN+rVV10 within its structure type, after a rough relaxation in PBEsol. Its band edges against the vacuum are HSE06's, with r²SCAN's shift by spin–orbit coupling. A slightly strained common cell, relaxed in r²SCAN+rVV10, adds the dipole that joining makes. It stands for a twisted or incommensurate stack, on which the spacing and binding depend. The sheets' mixing of states and screening of each other are left out, as are excitons, and an alloy is one ordered cell. All is in VASP, without spin polarisation.", "check_against_measurements": {"summary": "Five measured barriers for electrons, all between dichalcogenides of Mo, W or Pt, were missed by 0.07 eV on average, and the difference between two that share a sheet by 0.13 eV, against 0.29 for predicting no change. Three are differences of excitons' energies that neglect their binding, so are probably too small (Baranowski 2017, Catanzaro 2023, Zhao 2024), one is converted from a valence offset (Li 2021, with Goryca 2019's gaps), and the only one from tunnelling spectra was missed by 0.26 eV (Zhang 2025). No polar sheet, no sheet of Zr, Hf or Pd, and no gap or binding energy was checked.", "properties": {"barrier for electrons": {"bar": "missed, with only five measured junctions and four independent changes, where it asks for six of each (their error in a change was 0.13 eV, against 0.29 for predicting none)", "least_change_taken_as_resolved": "0.3 eV"}}, "failed": {"barrier for holes": "an error in a change of 1.12 eV, against a bar of 0.35 and 1.07 for predicting no change, mostly through three doubtful measurements among nine"}}, "first": {"name": "HfS2", "formula": "HfS2", "structure_type": "octahedra, like CdI₂", "edges_against_the_facing_vacuum_eV": {"r2SCAN": {"valence": -6.692, "conduction": -5.065}, "HSE06": {"valence": -6.999, "conduction": -4.911}, "HSE06_with_spin_orbit_shift": {"valence": -6.925, "conduction": -4.918}}, "edges_in_this_cell's_zone": ["Γ", "M"], "gap_eV": 2.007, "least_direct_gap_eV": 2.883, "vacuum_rise_from_far_to_facing_side_eV": 0.0, "before_relaxing": {"symbols": ["S", "Hf", "S"], "cell": [[3.6465, 0.0, 0.0], [-1.82325, 3.157962, 0.0], [0.0, 0.0, 16.877623]], "positions": [[-0.0, 2.105308, 7.0], [0.0, 0.0, 8.438812], [1.82325, 1.052654, 9.877623]]}, "relaxed": {"symbols": ["S", "Hf", "S"], "cell": [[3.628752, 0.0, 0.0], [-1.814376, 3.142591, 0.0], [0.0, 0.0, 16.875097]], "positions": [[-0.0, 2.095061, 7.0], [-0.0, 0.0, 8.437548], [1.814376, 1.04753, 9.875097]]}}, "second": {"name": "PtSSe", "formula": "PtSeS", "structure_type": "octahedra, like CdI₂", "edges_against_the_facing_vacuum_eV": {"r2SCAN": {"valence": -5.9, "conduction": -4.115}, "HSE06": {"valence": -6.179, "conduction": -3.911}, "HSE06_with_spin_orbit_shift": {"valence": -6.042, "conduction": -3.931}}, "edges_in_this_cell's_zone": ["Γ", "0.45 Å⁻¹ from Γ"], "gap_eV": 2.111, "least_direct_gap_eV": 2.29, "vacuum_rise_from_far_to_facing_side_eV": -0.744, "before_relaxing": {"symbols": ["S", "Pt", "Se"], "cell": [[3.4463, 0.0, 0.0], [-1.72315, 2.984583, 0.0], [0.0, 0.0, 16.970596]], "positions": [[-0.0, 1.989722, 7.0], [0.0, 0.0, 8.359818], [1.72315, 0.994861, 9.970596]]}, "relaxed": {"symbols": ["S", "Pt", "Se"], "cell": [[3.606292, 0.0, 0.0], [-1.803146, 3.12314, 0.0], [0.0, 0.0, 16.576884]], "positions": [[-0.0, 2.082093, 7.0], [-0.0, 0.0, 8.224162], [1.803146, 1.041047, 9.576884]]}}, "alignment": "type II, with electrons in HfS₂ and holes in PtSSe, 1.19 eV apart", "barriers_from_first_into_second_eV": {"electron": 0.924, "hole": -0.82}, "stack": {"principal_strains": [[-0.0031, -0.0031], [0.0031, 0.0031]], "spacing_A": 3.395, "rigid_binding_meV_per_A2": 14.4, "rise_of_second_sheet_by_the_dipole_eV": -0.063, "before_relaxing": {"symbols": ["S", "Hf", "S", "S", "Hf", "S", "S", "Hf", "S", "S", "Hf", "S", "S", "Hf", "S", "S", "Hf", "S", "S", "Hf", "S", "S", "Pt", "Se", "S", "Pt", "Se", "S", "Pt", "Se", "S", "Pt", "Se", "S", "Pt", "Se", "S", "Pt", "Se", "S", "Pt", "Se"], "cell": [[9.571109, 0.0, 0.0], [-4.785555, 8.288824, 0.0], [0.0, 0.0, 22.790981]], "positions": [[4.101903, 0.789412, 7.0], [6.152856, 1.184118, 8.437548], [4.785554, 2.762941, 9.875097], [3.418252, 4.341765, 7.0], [5.469205, 4.736471, 8.437548], [4.101903, 6.315294, 9.875097], [0.68365, 1.973529, 7.0], [2.734602, 2.368235, 8.437548], [1.367301, 3.947059, 9.875097], [2.734601, 7.894118, 7.0], [0.0, 0.0, 8.437548], [8.203808, 1.578824, 9.875097], [-1e-06, 5.525882, 7.0], [2.050951, 5.920588, 8.437548], [0.68365, 7.499412, 9.875097], [6.836506, 3.157647, 7.0], [-0.683651, 3.552353, 8.437548], [-2.050952, 5.131177, 9.875097], [-3.418254, 6.71, 7.0], [-1.367302, 7.104706, 8.437548], [2.050952, 0.394706, 9.875097], [5.779205, 0.959412, 15.790981], [7.146506, 2.538235, 14.566819], [5.095554, 2.932941, 13.214097], [3.044602, 3.327647, 15.790981], [4.411903, 4.906471, 14.566819], [2.360951, 5.301176, 13.214097], [-2.424603, 8.064118, 15.790981], [3.728253, 1.354118, 14.566819], [1.677301, 1.748823, 13.214097], [0.31, 5.695883, 15.790981], [1.677301, 7.274706, 14.566819], [-0.373652, 7.669412, 13.214097], [-0.373651, 2.14353, 15.790981], [0.99365, 3.722353, 14.566819], [-1.057302, 4.117059, 13.214097], [3.728253, 6.88, 15.790981], [0.31, 0.17, 14.566819], [7.830157, 0.564706, 13.214097], [6.462855, 4.511765, 15.790981], [-1.740952, 6.090588, 14.566819], [5.779204, 6.485294, 13.214097]]}, "relaxed": {"symbols": ["S", "Hf", "S", "S", "Hf", "S", "S", "Hf", "S", "S", "Hf", "S", "S", "Hf", "S", "S", "Hf", "S", "S", "Hf", "S", "S", "Pt", "Se", "S", "Pt", "Se", "S", "Pt", "Se", "S", "Pt", "Se", "S", "Pt", "Se", "S", "Pt", "Se", "S", "Pt", "Se"], "cell": [[9.571109, 0.0, 0.0], [-4.785555, 8.288824, 0.0], [0.0, 0.0, 22.846343]], "positions": [[4.101566, 0.787658, 7.0], [6.152892, 1.183959, 8.441419], [4.783658, 2.761766, 9.876063], [3.41684, 4.342963, 7.000084], [5.469385, 4.736814, 8.441876], [4.101255, 6.3165, 9.890415], [0.684103, 1.972885, 7.001193], [2.734734, 2.368537, 8.44156], [1.367235, 3.945198, 9.889018], [2.73593, 7.894408, 7.001128], [0.000165, -0.000155, 8.442873], [8.205758, 1.581664, 9.885231], [-1.6e-05, 5.525575, 7.001843], [2.051201, 5.920992, 8.441527], [0.687716, 7.500127, 9.882855], [6.837451, 3.158666, 7.000174], [-0.683205, 3.551644, 8.441377], [-2.053815, 5.132822, 9.887016], [-3.418856, 6.710415, 7.000828], [-1.368156, 7.104816, 8.441778], [2.050988, 0.391368, 9.888648], [5.779511, 0.959364, 15.846275], [7.147598, 2.538797, 14.627341], [5.098078, 2.934148, 13.289026], [3.044774, 3.328795, 15.846343], [4.411629, 4.907229, 14.62589], [2.359839, 5.301329, 13.277226], [-2.424826, 8.063744, 15.844917], [3.72709, 1.353875, 14.627304], [1.675459, 1.753318, 13.278493], [0.308978, 5.695123, 15.846158], [1.676357, 7.273741, 14.626417], [-0.377259, 7.669326, 13.281266], [-0.372296, 2.142511, 15.845618], [0.993523, 3.722597, 14.627443], [-1.05384, 4.115823, 13.277768], [3.72748, 6.880397, 15.844254], [0.310107, 0.169978, 14.624035], [7.827831, 0.560297, 13.28165], [6.462906, 4.511632, 15.845641], [-1.740872, 6.090562, 14.625966], [5.782171, 6.485265, 13.276234]]}}, "run_times": ["r²SCAN+rVV10 relaxation of a free sheet in VASP, on 9×9 k-points, 2 runs (3 atoms): 265 to 334 s each on 16 vCPUs (Intel Xeon).", "r²SCAN and HSE06 bands of a free sheet in VASP, on 18×18 k-points, 2 runs (3 atoms): 206 to 274 s each on 16 vCPUs (AMD EPYC, Intel Xeon).", "r²SCAN bands of a free sheet with spin–orbit coupling in VASP, on 36×36 k-points, 2 runs (3 atoms): 374 to 525 s each on 16 vCPUs (AMD EPYC, Intel Xeon).", "r²SCAN+rVV10 search for the stack's spacing in VASP, on 3×3 k-points (42 atoms): 1,005 s on 16 vCPUs (Intel Xeon).", "r²SCAN+rVV10 relaxation of the stack in VASP, on 3×3 k-points (42 atoms): 1,250 s on 16 vCPUs (AMD EPYC).", "r²SCAN+rVV10 energy and dipole of the stack in VASP, on 3×3 k-points (42 atoms): 646 s on 16 vCPUs (Intel Xeon).", "r²SCAN+rVV10 energy and dipole of the stack's lower sheet in VASP, on 3×3 k-points (21 atoms): 361 s on 16 vCPUs (AMD EPYC).", "r²SCAN+rVV10 energy and dipole of the stack's upper sheet in VASP, on 3×3 k-points (21 atoms): 259 s on 16 vCPUs (Intel Xeon)."]}